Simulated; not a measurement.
{"formula": "CaMn(CO3)2", "space_group": "R-3", "property": "infrared spectrum", "method": {"name": "r²SCAN+U (U = 1.7 eV on Mn), from the harmonic vibrations at Γ and the Born charges, with those charges from Berry phases, and with the electronic permittivity in HSE06", "program": "dft", "known_error": "In our tests of r²SCAN on 200 measured infrared and Raman lines of 41 crystals, half of the frequencies were within 1.6% and nine in ten within 7%, soft ones worst, but no intensity was compared with a measurement; none of those tests was on a magnet."}, "notes": ["In our tests HSE06's electronic permittivity was 5% below the measured one in MnO, and 7 to 25% below PBEsol+U's in four oxides.", "By symmetry, the optical modes are 4Ag + 4Eg, seen in Raman spectra alone; and 5Au + 5Eu, seen in infrared spectra alone.", "The magnetic order has less symmetry than the atoms, and the modes are averaged over its domains, so any splitting that it causes is left out.", "The lines are at their harmonic, transverse frequencies. Stability away from Γ wasn't calculated. Intensities are areas, averaged over directions and for a mole of the formula as it's written. A relative one has the largest as 100, and is null where symmetry forbids the line. Brackets give the direction of the field that is absorbed. Only the main shares of the kinetic energy are given. A line with no motion named may still stretch bonds.", "The remaining notes are on the crystal's structure and ground state.", "In our tests on oxides of divalent Mn or Ni, the gap in r²SCAN with a U was mostly too narrow, by up to 1.8 eV.", "r²SCAN+U can choose the wrong magnetic order, or give one to a crystal that really has none."], "structure": {"cell": {"a": 4.891, "c": 16.289}, "sites": [["Ca", "3a", 0, 0, 0], ["Mn", "3b", 0, 0, 0.5], ["C", "6c", 0, 0, 0.2454], ["O", "18f", 0.0195, 0.2722, 0.2462]], "relaxed_in": "r²SCAN+U (U = 1.7 eV on Mn)", "starting_structure": "a calculated one from the Open Quantum Materials Database"}, "values": {"infrared_active_lines": 10, "strongest_line_cm-1": 1409, "its_intensity_km_per_mol": 6085, "total_intensity_km_per_mol": 7849, "highest_polar_longitudinal_frequency_cm-1": 1568, "lines": [{"frequency_cm-1": 122, "symmetry": "Au (∥ c)", "relative_intensity": 2, "raman_active": false, "kinetic_energy": "O 72%", "motion": "turns CO₃ groups"}, {"frequency_cm-1": 129, "symmetry": "Eu (⊥ c)", "relative_intensity": 3, "raman_active": false, "kinetic_energy": "O 66%, Ca 21%", "motion": "turns CO₃ groups"}, {"frequency_cm-1": 167, "symmetry": "Eg", "relative_intensity": null, "raman_active": true, "kinetic_energy": "O 85%, C 15%", "motion": "shifts CO₃ groups"}, {"frequency_cm-1": 204, "symmetry": "Eu (⊥ c)", "relative_intensity": 4, "raman_active": false, "kinetic_energy": "Mn 52%, Ca 34%"}, {"frequency_cm-1": 206, "symmetry": "Ag", "relative_intensity": null, "raman_active": true, "kinetic_energy": "O 92%", "motion": "turns CO₃ groups"}, {"frequency_cm-1": 260, "symmetry": "Au (∥ c)", "relative_intensity": 0, "raman_active": false, "kinetic_energy": "Mn 59%, Ca 33%"}, {"frequency_cm-1": 287, "symmetry": "Eg", "relative_intensity": null, "raman_active": true, "kinetic_energy": "O 97%", "motion": "turns CO₃ groups"}, {"frequency_cm-1": 293, "symmetry": "Eu (⊥ c)", "relative_intensity": 12, "raman_active": false, "kinetic_energy": "O 58%, Ca 27%"}, {"frequency_cm-1": 310, "symmetry": "Au (∥ c)", "relative_intensity": 5, "raman_active": false, "kinetic_energy": "O 55%, Ca 36%"}, {"frequency_cm-1": 343, "symmetry": "Ag", "relative_intensity": null, "raman_active": true, "kinetic_energy": "O 84%, C 16%", "motion": "shifts CO₃ groups"}, {"frequency_cm-1": 711, "symmetry": "Eg", "relative_intensity": null, "raman_active": true, "kinetic_energy": "O 93%", "motion": "bends CO₃ groups"}, {"frequency_cm-1": 714, "symmetry": "Eu (⊥ c)", "relative_intensity": 0, "raman_active": false, "kinetic_energy": "O 92%", "motion": "bends CO₃ groups"}, {"frequency_cm-1": 851, "symmetry": "Au (∥ c)", "relative_intensity": 2, "raman_active": false, "kinetic_energy": "C 79%, O 21%", "motion": "bends CO₃ groups"}, {"frequency_cm-1": 857, "symmetry": "Ag", "relative_intensity": null, "raman_active": true, "kinetic_energy": "C 76%, O 24%", "motion": "bends CO₃ groups"}, {"frequency_cm-1": 1092, "symmetry": "Au (∥ c)", "relative_intensity": 0, "raman_active": false, "kinetic_energy": "O 100%", "motion": "stretches C–O symmetrically"}, {"frequency_cm-1": 1093, "symmetry": "Ag", "relative_intensity": null, "raman_active": true, "kinetic_energy": "O 100%", "motion": "stretches C–O symmetrically"}, {"frequency_cm-1": 1409, "symmetry": "Eu (⊥ c)", "relative_intensity": 100, "raman_active": false, "kinetic_energy": "C 74%, O 26%", "motion": "stretches C–O antisymmetrically"}, {"frequency_cm-1": 1433, "symmetry": "Eg", "relative_intensity": null, "raman_active": true, "kinetic_energy": "C 74%, O 26%", "motion": "stretches C–O antisymmetrically"}]}, "ground_state": {"method": "r²SCAN+U", "program": "dft", "energy_above_hull_meV_per_atom": 0, "magnetic_order": "antiferromagnetic"}, "notes_on_the_results": {"notes": ["The Born charges, as means over directions and each element's atoms, are 2.50 for Ca, 2.46 for Mn, 2.31 for C and −1.60 for O."]}, "run_times": {"this_property": ["r²SCAN+U finite-difference Γ-point phonons with their ground state (20 atoms, 40 k-points, spin-polarised): 18 min on 16 vCPUs (AMD EPYC).", "r²SCAN+U single point with Berry-phase polarisation, 31 runs (20 atoms, 60 k-points, spin-polarised): 32 to 81 s each on 16 vCPUs, summing to 27 min.", "HSE06 single point (20 atoms, 18 k-points, spin-polarised): 15 s on 16 vCPUs (AMD EPYC).", "HSE06 DFPT permittivity and Born charges with their ground state (20 atoms, 18 k-points, spin-polarised): 4.9 min on 16 vCPUs (AMD EPYC).", "Together these used 13 vCPU-hours."]}}